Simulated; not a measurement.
{"formula": "HfTiF6", "space_group": "R-3m", "property": "effective masses", "method": {"name": "r²SCAN+U without spin–orbit coupling or phonons, as the bare bands' conductivity masses, averaged over each edge's carriers at 300 K", "program": "The DFT code and BoltzTraP2 26.3.1"}, "notes": ["A carrier's mass is the harmonic mean over directions.", "The distance to the next band is the least at one k-point, among the states within 0.1 eV of the edge.", "The masses are averaged over magnetic domains.", "The moments are held in their order, which a real crystal may have lost at 300 K. Another order, even of nearly the same energy, can halve or double a heavy mass.", "These masses can depend strongly on the U, and with the same U two codes differed by a quarter in one of our tests. Real carriers in such a crystal may hop as small polarons, which are left out.", "The remaining notes are on the crystal's structure and ground state.", "In our tests on five chlorides and bromides, the gap in r²SCAN with a U was up to 1.5 eV too narrow. We have tested no fluoride, whose gap may be several eV too narrow.", "r²SCAN+U can choose the wrong magnetic order, or give one to a crystal that really has none.", "With a U, an order of the d orbitals can distort a crystal far more than it really does."], "caution": "Some of these results are doubtful; see the notes after them.", "structure": {"cell": {"a": 5.86, "c": 14.165}, "sites": [["Hf", "3a", 0, 0, 0], ["Ti", "3b", 0, 0, 0.5], ["F", "18h", 0.1611, 0.8389, 0.0815]], "relaxed_in": "r²SCAN+U (U = 1.4 eV on Ti)", "starting_structure": "a calculated one from the Materials Cloud three-dimensional crystals database, as copied in the data set Massive Atomic Diversity"}, "values": {"electron_mass_mₑ": 2.3, "electron_masses_by_direction_mₑ": {"in the ab plane": 2.2, "along c": 2.4}, "electron_density_of_states_mass_mₑ": 2.0, "effective_density_of_conduction_states_at_300_K_per_cm3": 7.2e+19, "distance_to_the_next_conduction_band_of_its_spin_eV": 0.23, "hole_mass_mₑ": 16, "hole_masses_by_direction_mₑ": {"in the ab plane": 17, "along c": 14}, "hole_density_of_states_mass_mₑ": 21, "effective_density_of_valence_states_at_300_K_per_cm3": 2.3e+21, "distance_to_the_next_valence_band_of_its_spin_eV": 0.0}, "ground_state": {"method": "r²SCAN+U", "program": "dft", "energy_above_hull_meV_per_atom": 33, "magnetic_order": "antiferromagnetic"}, "notes_on_the_results": {"notes": ["The magnetic cell is twice as large as the crystal's primitive cell. That folds the bands, so the next band can be the same one, brought from another wavevector.", "The remaining notes are on the crystal's structure and ground state.", "The crystal's structure is within 0.1 Å of space group Fm-3m.", "The crystal's relaxation began in space group Fm-3m with 8 atoms in the primitive cell, and didn't keep that symmetry."], "on_the_method": {"known_error": "We have no test on magnets or on bands as narrow as its holes', whose masses depend strongly on the functional and the U, and whose real carriers often hop as small polarons."}}, "run_times": {"this_property": ["r²SCAN+U single point with band energies, 5 runs (16 atoms, 200 k-points, spin-polarised): from 26 s (bands at 57 k-points) to 1.8 min (bands at 320 k-points) on 16 vCPUs, summing to 5.5 min.", "BoltzTraP2, band interpolation and Boltzmann transport (16 atoms, 8 bands, 320 irreducible k-points): 6 s on 4 vCPUs (Intel Xeon).", "Together these used 89 vCPU-minutes."]}}